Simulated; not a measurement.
{"formula": "MgPbAt4", "space_group": "C2/m", "property": "relaxed structure and formation energy", "method": {"name": "r²SCAN+rVV10", "program": "dft", "known_error": "On layered crystals in our tests, it missed measured formation enthalpies by 0.08 eV per atom and volumes by 1.9% on average."}, "notes": ["The values with spin–orbit coupling rest on a further run, with no atom moved. All the others leave it out. In our tests on four compounds of Pb, formation energies lay 0.12 eV per atom below measured enthalpies on average without the coupling, and 0.03 below with it.", "The hull is built from a list of measured and predicted phases of these elements, in the same method. Most of those were relaxed by a learned potential and then loosely by DFT, which in a few left the potential's cell as it was.", "A label such as At1 counts that element's sites, in the structure's order.", "Our list of phases has no other structure of this formula, so none was compared.", "Nearly all the compounds of At from which the hull is built are copies of like elements' compounds, so a missing competing phase is likelier than usual.", "Spin–orbit coupling, left out unless a result names it, is strong in At. In our r²SCAN tests it raised four astatides' formation energies by 0.2 eV per At atom, lowered KAtF₄'s by as much, and narrowed the astatides' gaps by up to 0.9 eV.", "Astatine has no stable isotope, so this crystal is radioactive.", "The gap in r²SCAN+rVV10 is typically 20 to 30% too narrow, by our tests.", "With spin–orbit coupling a gap in r²SCAN+rVV10 is usually too narrow, so it needn't be nearer the real one than the gap without."], "structure": {"cell": {"a": 16.154, "b": 4.423, "c": 7.87, "beta": 118.01}, "sites": [["Pb", "2a", 0, 0, 0], ["Mg", "2d", 0, 0.5, 0.5], ["At", "4i", 0.1257, 0, 0.7707], ["At", "4i", 0.369, 0, 0.6783]], "relaxed_in": "r²SCAN+rVV10", "before_relaxation": {"source": "a guess, made by putting other elements into a structure that a learned potential had relaxed, and scaling its cell", "space_group": "C2/m", "cell": {"a": 16.524, "b": 4.432, "c": 7.904, "beta": 118.22}, "sites": [["Pb", "2a", 0, 0, 0], ["Mg", "2d", 0, 0.5, 0.5], ["At", "4i", 0.1111, 0, 0.7518], ["At", "4i", 0.3816, 0, 0.6746]]}}, "values": {"formation_energy_eV_per_atom": -0.746, "energy_above_hull_meV_per_atom": 18, "band_gap_eV": 2.31, "gap_is_direct": false, "least_direct_gap_eV": 2.56, "density_g_per_cm3": 7.17, "volume_Å3_per_atom": 41.37, "magnetic_order": "none", "formation_energy_with_spin_orbit_eV_per_atom": -0.599, "band_gap_with_spin_orbit_eV": 1.32, "least_direct_gap_with_spin_orbit_eV": 1.51, "dimensions_of_bonding": 2, "is_polar": false, "nearest_neighbours_Å": {"Mg–At": 3.04, "Pb–At": 3.28}, "neighbours": {"Pb": "6 At (4 at 3.28 and 2 at 3.29 Å) [PbAt₆ octahedron, angles 85 to 95°]", "Mg": "6 At (2 at 3.04 and 4 at 3.08 Å) [MgAt₆ octahedron, angles 87 to 93°]", "At1": "2 Mg at 3.08 Å and 1 Pb at 3.29 Å", "At2": "1 Mg at 3.04 Å and 2 Pb at 3.28 Å"}, "lowest_mixture_of_other_formulas": [{"formula": "MgAt2", "space_group": "P-3m1", "share_of_atoms": 0.5, "formation_energy_eV_per_atom": -0.958, "structure_is_by_analogy": true}, {"formula": "PbAt2", "space_group": "R-3m", "share_of_atoms": 0.5, "formation_energy_eV_per_atom": -0.57, "structure_is_by_analogy": true}], "energy_above_that_mixture_meV_per_atom": 18}, "notes_on_the_results": {"notes": ["DFT reaches this structure both by itself and after a learned potential has taken the relaxation's first steps. No distortion of lower symmetry was looked for, except any that an order of spins or orbitals brings, so the crystal may be unstable against one.", "The strongest bonds, judged by their lengths, form layers, and the shortest contact between those is At–At at 4.17 Å.", "The formation energy is relative to hcp Mg, fcc Pb and solid At₂ (a calculated form, as the solid has never been made).", "No moments survive from a start with parallel spins.", "The band gap is indirect, from the zone-boundary point k = (0, 0, 0.5) to the zone-boundary point k = (1, 0, 0). The least direct gap lies at the zone-boundary point k = (0, 0, 0.5). Here k is in the reciprocal axes of the conventional cell."]}, "run_times": {"relaxation_and_ground_state": ["The learned potential PET-MAD, first guess at the structure, which DFT may not use (6 atoms): 10 s on 4 vCPUs (Intel Xeon).", "r²SCAN+rVV10 single point, 3 runs (6 atoms): from 24 s (24 k-points) to 87 s (45 k-points, spin-polarised) on 4 vCPUs (Intel Xeon), summing to 2.9 min.", "r²SCAN+rVV10 relaxation, unconverged (6 atoms, 45 k-points, 31 steps): 8.7 min on 4 vCPUs (Intel Xeon).", "r²SCAN+rVV10 relaxation, 3 runs (6 atoms): from 52 s (45 k-points, 2 steps) to 4.3 min (24 k-points, 13 steps) on 4 vCPUs (Intel Xeon), summing to 7.3 min.", "r²SCAN+rVV10 relaxation (6 atoms, 160 k-points, 12 steps): 2.5 min on 16 vCPUs (Intel Xeon).", "r²SCAN+rVV10 single point with band energies (6 atoms, 45 k-points, bands at 92 k-points): 18 s on 16 vCPUs (Intel Xeon).", "r²SCAN+rVV10 single point with band energies (6 atoms, 45 k-points, bands at 37 k-points): 38 s on 4 vCPUs (Intel Xeon).", "r²SCAN+rVV10+SOC single point with band energies, 2 runs (6 atoms, 24 k-points): 18 s (bands at 11 k-points) and 4.3 min (with a search for the band edges over many further k-points) on 16 vCPUs.", "Together these used 3.3 vCPU-hours."]}}